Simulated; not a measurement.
{"formula": "Zr2NiAu3Al2", "space_group": "P3m1", "property": "Bader charges", "method": {"name": "r²SCAN, with Bader's analysis of the density", "program": "our DFT code", "known_error": "In our tests on over 100 crystals, our DFT code's and VASP's mean charges of an element differed by 0.01 e in the median, and by about 0.3 e at most, in perchlorates, where our DFT code's match a calculation with all the electrons."}, "notes": ["Sites are numbered by element in the order of the structure's list, and are given only where an element's atoms differ by 0.05 e or more.", "A Bader charge is not an oxidation state: in a salt it's usually smaller, and in an alloy it also counts how the atoms share the space.", "Our own script averages the atoms' charges, and gives any maximum of the density on a bond between two like atoms of a non-metal or metalloid to those atoms.", "Electrons between the atoms, as in an electride, count as an atom's unless the density has a maximum there.", "The values leave out spin–orbit coupling."], "structure": {"cell": {"a": 4.354, "c": 8.516}, "sites": [["Zr", "1a", 0, 0, 0], ["Zr", "1b", "1/3", "2/3", 0.4843], ["Ni", "1a", 0, 0, 0.3167], ["Au", "1a", 0, 0, 0.6401], ["Au", "1b", "1/3", "2/3", 0.1641], ["Au", "1b", "1/3", "2/3", 0.8335], ["Al", "1c", "2/3", "1/3", 0.2726], ["Al", "1c", "2/3", "1/3", 0.7339]], "relaxed_in": "r²SCAN", "starting_structure": "a calculated one from the Open Quantum Materials Database"}, "values": {"mean_charges_e": {"Zr": 1.75, "Ni": -1.13, "Au": -1.84, "Al": 1.57}, "charges_of_unlike_sites_e": {"Zr1": 1.78, "Zr2": 1.71, "Au1": -1.84, "Au2": -1.89, "Au3": -1.79, "Al1": 1.45, "Al2": 1.7}, "mean_basin_volumes_Å3": {"Zr": 14.1, "Ni": 17.1, "Au": 25.4, "Al": 9.1}}, "ground_state": {"method": "r²SCAN", "program": "our DFT code", "energy_above_hull_meV_per_atom": 52, "magnetic_order": "none"}, "run_times": {"this_property": ["Our DFT code, r²SCAN single point with Bader charges (8 atoms, 882 k-points): 52 s on 4 vCPUs (AMD EPYC)."]}}